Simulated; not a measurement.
{"formula": "PdPt4B", "space_group": "C2/c", "property": "optical response and colour of a metal", "method": {"name": "r²SCAN", "program": "dft", "known_error": "In our tests on 21 metals, its reflectance near 633 nm missed the measured one by 4 percentage points in the median, but by 19 to 28 in copper, TiN and AuAl₂, and in an earlier test by 38 in VN."}, "notes": ["The spectrum is that of independent particles, without local fields or spin–orbit coupling. The free electrons' damping isn't calculated, but taken as 0.1 eV. The transitions between bands are smeared by 0.1 eV, and their lifetimes, which would smooth peaks and dips, are left out.", "A reflectance is a flat surface's at normal incidence, and the colour is that of its mirror reflection in daylight. They and ε are means over polarisations. The film is free-standing and has that mean ε, and the sunlight is AM1.5G. The sphere is far smaller than the wavelength, and a value for a range is a mean over photon energy.", "The lowest plasmon is taken as the first energy at which ε₁ rises through zero with an ε₂ under 2, or under 5 if that zero is sharp."], "values": {"unscreened_plasma_energy_of_free_electrons_eV": 4.82, "least_unscreened_plasma_energy_over_polarisations_eV": 4.37, "polarisation_of_plasmon_and_onset": "in the direction in which the crystal conducts best", "lowest_plasmon_eV": null, "interband_onset_eV": null, "reflectance_percent": {"450 nm": 54, "550 nm": 63, "633 nm": 67, "650 nm": 68}, "permittivity_at_633_nm": {"ε1": -12, "ε2": 18}, "interband_ε2": {"0.5 eV": 124, "0.75 eV": 68, "1 eV": 44, "1.25 eV": 32, "1.5 eV": 25, "2 eV": 17, "3 eV": 11, "5 eV": 7.5}, "plasmonic_quality_−ε1/ε2_at_633_nm": 0.69, "colour_CIELAB": {"L*": 83, "a*": 1, "b*": 8, "C*": 8}, "sunlight_absorbed_by_an_opaque_piece_percent": 30, "daylight_through_a_10_nm_film_percent": 27, "width_of_hyperbolic_range_eV": 0.0, "absorption_of_a_small_sphere_in_water_um2_per_um3": {"400 to 700 nm": 18, "700 to 1350 nm": 3.5}, "mean_interband_ε2_from_800_to_2500_nm": 52}, "structure": {"cell": {"a": 5.984, "b": 9.179, "c": 6.302, "beta": 92.82}, "sites": [["Pd", "4e", 0, 0.1232, 0.25], ["Pt", "8f", 0.1025, 0.3662, 0.9509], ["Pt", "8f", 0.192, 0.1392, 0.6492], ["B", "4e", 0, 0.4542, 0.25]], "relaxed_in": "r²SCAN", "starting_structure": "a calculated one from the Alexandria database"}, "ground_state": {"method": "r²SCAN", "program": "dft", "energy_above_hull_meV_per_atom": 22, "magnetic_order": "none"}, "notes_on_the_results": {"notes": ["The free electrons' plasma energy is 4.82 eV (5.2 at 18° from c, 4.8 at 15° from a and 4.4 along b). The plasmon is given for light polarised in the direction in which the crystal conducts best. That polarisation's ε₁ first rises through zero at 8.70 eV, but with an ε₂ of 3.6 that is too damped to count as a plasmon. With such a loss a zero counts only if its width is under a fifth of its energy, and this one's width is 8.58 eV. That polarisation has no plasmon up to 24 eV.", "For light polarised in the direction in which the crystal conducts best, the ε₂ of the transitions between bands is already over 1 at 0.3 eV, the lowest energy that is looked at, so no onset is given.", "At 633 nm, by axis, ε is −18 + 19i at 38° from a, −11 + 16i at 41° from c and −7.5 + 18i along b. Depending on the polarisation, the reflectance runs from 61 to 74%, a contrast of 12 points by the unrounded values.", "The absorption of a small sphere of it in water has no strong, clear peak between 0.5 and 5 eV, but rises to 62 μm² per μm³ by 5 eV. The sphere's plasmon needs ε₁ near −3.5 and a small ε₂.", "From 7.34 eV to 8 eV, the highest that is looked at, ε₁ is negative for one polarisation and positive for another, and that is the widest of several such stretches. But to count as hyperbolic it has to be larger in size than ε₂ in both, and no such range is 0.05 eV wide. Within that stretch it comes nearest at 7.60 eV, where ε is −0.45 + 4.5i at 43° from a and 0.37 + 4.5i along b."]}, "run_times": {"this_property": ["r²SCAN single point with independent-particle optics (12 atoms, 360 k-points, 180-point k-mesh for the optics, 199 bands, k·p interpolation between the k-points): 75 s on 16 vCPUs (AMD EPYC)."]}}